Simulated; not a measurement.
{"series": "A metal's adatom takes a ligand from the terrace and desorbs (the metal and its face: Cu on Cu(100); the element that it takes: F; its other ligands, which are O atoms: 0; the atoms of that element on the cell's terrace: 1)", "what_changes": "the atoms of that element that it already has", "about": "These values are gathered from the members' own records, and the series may have further members that aren't given here. A pair of members is compared in the methods that have both. The methods disagree on it if two put it in opposite orders, each by more than any stated margin, and it's otherwise too close to tell if one is within that margin. Signs are counted likewise. A percentage is null where the mean size is within the margin. Agreement between methods doesn't show that they're right.", "quantities": [{"quantity": "the barrier to the ligand's uptake, from the lowest earlier minimum, in eV", "methods_and_checks": ["Plane-wave PAW DFT on slabs in the DFT code, with no zero-point terms. A learned potential proposed the structures, r²SCAN+rVV10 converged them, and any other method is a single point on those. This sort of step hasn't been checked against measurements. In a related check of 14 measured bonds of H, O, Cl and I atoms to metals, r²SCAN+rVV10 overbound by a mean 12% (28% in the four with a halogen), where RPBE erred by 5%. RPBE has no dispersion term, so can put a state that dispersion binds, as it does a large adsorbed molecule, far too high. The methods' agreement is therefore also counted without it. Each member's path starts from just one arrangement. So a difference of several tenths of an eV, or as much as a barrier itself, may only reflect the side from which the ligand comes, or a missed path."], "members": [{"member": "0", "note": "The barrier counts from before a move of 1.9 Å to the path's start, whose own saddle wasn't located. ", "r²SCAN+rVV10": 0.21, "rev-vdW-DF2": 0.22, "RPBE": 0.21}, {"member": "1", "note": "Its own record lists a doubt. The barrier counts from before a move of 2.5 Å to the path's start, whose own saddle wasn't located.", "r²SCAN+rVV10": 0.25, "rev-vdW-DF2": 0.21, "RPBE": 0.19}], "agreement": {"margin": 0.03, "all methods but RPBE": {"on_each_member's_sign": {"agree": 2, "disagree": 0}, "on_each_pair's_order": {"agree": 0, "disagree": 0, "too_close_to_tell": 1}}, "all methods": {"on_each_member's_sign": {"agree": 2, "disagree": 0}, "on_each_pair's_order": {"agree": 0, "disagree": 0, "too_close_to_tell": 1}}, "rev-vdW-DF2 against r²SCAN+rVV10": {"on_each_member's_sign": {"agree": 2, "disagree": 0}, "on_each_pair's_order": {"agree": 0, "disagree": 0, "too_close_to_tell": 1}, "mean_difference": -0.015, "mean_absolute_difference_as_percent_of_the_mean_size": 10.9, "mean_absolute_difference_in_changes_between_members_as_percent_of_their_mean_size": 125.0}, "RPBE against r²SCAN+rVV10": {"on_each_member's_sign": {"agree": 2, "disagree": 0}, "on_each_pair's_order": {"agree": 0, "disagree": 0, "too_close_to_tell": 1}, "mean_difference": -0.03, "mean_absolute_difference_as_percent_of_the_mean_size": 13.0, "mean_absolute_difference_in_changes_between_members_as_percent_of_their_mean_size": 150.0}}}, {"quantity": "the reaction energy of the ligand's uptake, to the lowest adsorbed product found, in eV", "methods_and_checks": ["Plane-wave PAW DFT on slabs in the DFT code, with no zero-point terms. A learned potential proposed the structures, r²SCAN+rVV10 converged them, and any other method is a single point on those. This sort of step hasn't been checked against measurements. In a related check of 14 measured bonds of H, O, Cl and I atoms to metals, r²SCAN+rVV10 overbound by a mean 12% (28% in the four with a halogen), where RPBE erred by 5%. RPBE has no dispersion term, so can put a state that dispersion binds, as it does a large adsorbed molecule, far too high. The methods' agreement is therefore also counted without it."], "members": [{"member": "0", "r²SCAN+rVV10": 0.06, "rev-vdW-DF2": 0.06, "RPBE": 0.02}, {"member": "1", "note": "Its own record lists a doubt.", "r²SCAN+rVV10": -0.12, "rev-vdW-DF2": -0.18, "RPBE": -0.26}], "agreement": {"margin": 0.03, "all methods but RPBE": {"on_each_member's_sign": {"agree": 2, "disagree": 0}, "on_each_pair's_order": {"agree": 1, "disagree": 0}}, "all methods": {"on_each_member's_sign": {"agree": 1, "disagree": 0, "too_close_to_tell": 1}, "on_each_pair's_order": {"agree": 1, "disagree": 0}}, "rev-vdW-DF2 against r²SCAN+rVV10": {"on_each_member's_sign": {"agree": 2, "disagree": 0}, "on_each_pair's_order": {"agree": 1, "disagree": 0}, "mean_difference": -0.03, "mean_absolute_difference_as_percent_of_the_mean_size": 33.3, "mean_absolute_difference_in_changes_between_members_as_percent_of_their_mean_size": 33.3}, "RPBE against r²SCAN+rVV10": {"on_each_member's_sign": {"agree": 1, "disagree": 0, "too_close_to_tell": 1}, "on_each_pair's_order": {"agree": 1, "disagree": 0}, "mean_difference": -0.09, "mean_absolute_difference_as_percent_of_the_mean_size": 100.0, "mean_absolute_difference_in_changes_between_members_as_percent_of_their_mean_size": 55.6}}}, {"quantity": "the desorption energy of the lowest adsorbed product found, in eV", "methods_and_checks": ["Plane-wave PAW DFT on slabs in the DFT code, with no zero-point terms. A learned potential proposed the structures, r²SCAN+rVV10 converged them, and any other method is a single point on those. This sort of step hasn't been checked against measurements. In a related check of 14 measured bonds of H, O, Cl and I atoms to metals, r²SCAN+rVV10 overbound by a mean 12% (28% in the four with a halogen), where RPBE erred by 5%. RPBE has no dispersion term, so can put a state that dispersion binds, as it does a large adsorbed molecule, far too high. The methods' agreement is therefore also counted without it."], "members": [{"member": "0", "r²SCAN+rVV10": 3.27, "rev-vdW-DF2": 2.68, "RPBE": 2.01}, {"member": "1", "note": "Its own record lists a doubt.", "r²SCAN+rVV10": 3.46, "rev-vdW-DF2": 3.01, "RPBE": 2.19}], "agreement": {"margin": 0.03, "all methods but RPBE": {"on_each_member's_sign": {"agree": 2, "disagree": 0}, "on_each_pair's_order": {"agree": 1, "disagree": 0}}, "all methods": {"on_each_member's_sign": {"agree": 2, "disagree": 0}, "on_each_pair's_order": {"agree": 1, "disagree": 0}}, "rev-vdW-DF2 against r²SCAN+rVV10": {"on_each_member's_sign": {"agree": 2, "disagree": 0}, "on_each_pair's_order": {"agree": 1, "disagree": 0}, "mean_difference": -0.52, "mean_absolute_difference_as_percent_of_the_mean_size": 15.5, "mean_absolute_difference_in_changes_between_members_as_percent_of_their_mean_size": 73.7}, "RPBE against r²SCAN+rVV10": {"on_each_member's_sign": {"agree": 2, "disagree": 0}, "on_each_pair's_order": {"agree": 1, "disagree": 0}, "mean_difference": -1.27, "mean_absolute_difference_as_percent_of_the_mean_size": 37.6, "mean_absolute_difference_in_changes_between_members_as_percent_of_their_mean_size": 5.3}}}, {"quantity": "the reaction energy, to the product in the gas, in eV", "methods_and_checks": ["Plane-wave PAW DFT on slabs in the DFT code, with no zero-point terms. A learned potential proposed the structures, r²SCAN+rVV10 converged them, and any other method is a single point on those. This sort of step hasn't been checked against measurements. In a related check of 14 measured bonds of H, O, Cl and I atoms to metals, r²SCAN+rVV10 overbound by a mean 12% (28% in the four with a halogen), where RPBE erred by 5%. RPBE has no dispersion term, so can put a state that dispersion binds, as it does a large adsorbed molecule, far too high. The methods' agreement is therefore also counted without it."], "members": [{"member": "0", "r²SCAN+rVV10": 3.33, "rev-vdW-DF2": 2.74, "RPBE": 2.03}, {"member": "1", "note": "Its own record lists a doubt.", "r²SCAN+rVV10": 3.34, "rev-vdW-DF2": 2.84, "RPBE": 1.93}], "agreement": {"margin": 0.03, "all methods but RPBE": {"on_each_member's_sign": {"agree": 2, "disagree": 0}, "on_each_pair's_order": {"agree": 0, "disagree": 0, "too_close_to_tell": 1}}, "all methods": {"on_each_member's_sign": {"agree": 2, "disagree": 0}, "on_each_pair's_order": {"agree": 0, "disagree": 1}}, "rev-vdW-DF2 against r²SCAN+rVV10": {"on_each_member's_sign": {"agree": 2, "disagree": 0}, "on_each_pair's_order": {"agree": 0, "disagree": 0, "too_close_to_tell": 1}, "mean_difference": -0.545, "mean_absolute_difference_as_percent_of_the_mean_size": 16.3, "mean_absolute_difference_in_changes_between_members_as_percent_of_their_mean_size": null}, "RPBE against r²SCAN+rVV10": {"on_each_member's_sign": {"agree": 2, "disagree": 0}, "on_each_pair's_order": {"agree": 0, "disagree": 0, "too_close_to_tell": 1}, "mean_difference": -1.35, "mean_absolute_difference_as_percent_of_the_mean_size": 40.6, "mean_absolute_difference_in_changes_between_members_as_percent_of_their_mean_size": null}}}]}